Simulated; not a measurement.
{"formula": "FePSe", "space_group": "P2_1/c", "property": "Seebeck coefficient against doping and temperature", "of": {"carriers": "electrons"}, "method": {"name": "Boltzmann equation at a constant relaxation time, on HSE06's bands with spin–orbit coupling, as our own script fitted them to its levels and r²SCAN's", "program": "The DFT code and BoltzTraP2 26.3.1", "known_error": "In our tests on 16 doped crystals with gaps under 1 eV in r²SCAN, it missed 66 measured coefficients by 20 μV/K in the median, and nine in ten by under 70."}, "notes": ["BoltzTraP2 interpolated the bands from 316 k-points that symmetry leaves distinct, and misses further points near the edges by about 1 meV.", "Each mass is that of one parabolic band with as many electrons and the same conductivity or Seebeck coefficient. Those are of the electrons alone, and count the undoped crystal's own among them.", "The values without an axis are for grains of all orientations side by side. In so low a symmetry the axes are the conductivity's principal ones, which are found anew at each doping and temperature.", "While one sign of carrier conducts, the coefficient depends on how the relaxation time changes with energy, and not on its length. The second set of values has scattering in proportion to the density of states, which in doped crystals missed measurements by more, nearly always falling short, and sometimes had the wrong sign.", "Doping only moves the Fermi level in the static crystal's bands, which is crude at 10²¹ per cm³. Phonon drag and polarons are left out, and whether the crystal can be so doped or so heated isn't calculated."], "caution": "Some of these results are doubtful; see the notes after them.", "values": {"net_doping_per_cm3": [1e+18, 1e+19, 1e+20, 1e+21], "seebeck_coefficient_microvolt_per_K": {"300 K": [-600, -402, -212, -75], "600 K": [-696, -500, -305, -135], "900 K": [-240, -533, -362, -180]}, "seebeck_coefficient_with_scattering_by_density_of_states_microvolt_per_K": {"300 K": [-546, -349, -165, -44], "600 K": [-638, -442, -248, -86], "900 K": [-266, -477, -301, -125]}, "seebeck_coefficient_by_axis_microvolt_per_K": {"best conducting": {"300 K": [-594, -396, -206, -70], "600 K": [-689, -493, -298, -132], "900 K": [-328, -535, -358, -179]}, "second": {"300 K": [-609, -411, -220, -81], "600 K": [-708, -512, -316, -141], "900 K": [-9, -544, -369, -182]}, "third": {"300 K": [-607, -410, -221, -80], "600 K": [-702, -508, -312, -137], "900 K": [-301, -514, -364, -178]}}, "conductivity_over_relaxation_time_1e18_per_ohm_m_s": {"300 K": [0.014, 0.14, 1.4, 13], "600 K": [0.013, 0.13, 1.3, 12], "900 K": [0.035, 0.13, 1.2, 12]}, "conductivity_over_relaxation_time_by_axis_1e18_per_ohm_m_s": {"best conducting": {"300 K": [0.025, 0.25, 2.4, 21], "600 K": [0.022, 0.22, 2.2, 20], "900 K": [0.053, 0.21, 2.0, 19]}, "second": {"300 K": [0.0093, 0.093, 0.93, 9.4], "600 K": [0.0095, 0.095, 0.95, 9.5], "900 K": [0.027, 0.098, 0.95, 9.3]}, "third": {"300 K": [0.0076, 0.076, 0.76, 7.7], "600 K": [0.0077, 0.076, 0.76, 7.7], "900 K": [0.025, 0.078, 0.75, 7.3]}}, "undoped_seebeck_coefficient_microvolt_per_K": {"600 K": 41, "900 K": -20}, "undoped_seebeck_coefficient_with_scattering_by_density_of_states_microvolt_per_K": {"600 K": 18, "900 K": -80}, "undoped_seebeck_coefficient_by_axis_microvolt_per_K": {"best conducting": {"600 K": -55, "900 K": -132}, "second": {"600 K": 344, "900 K": 223}, "third": {"600 K": -141, "900 K": -89}}, "undoped_conductivity_over_relaxation_time_1e18_per_ohm_m_s": {"600 K": 0.00084, "900 K": 0.032}, "undoped_conductivity_over_relaxation_time_by_axis_1e18_per_ohm_m_s": {"best conducting": {"600 K": 0.0013, "900 K": 0.047}, "second": {"600 K": 0.00072, "900 K": 0.028}, "third": {"600 K": 0.00051, "900 K": 0.022}}, "undoped_carriers_of_each_sign_per_cm3": {"600 K": 3.1e+16, "900 K": 1.4e+18}, "fermi_level_above_the_conduction_band_bottom_eV": {"300 K": [-0.12, -0.06, 0.01, 0.14], "600 K": [-0.29, -0.17, -0.04, 0.13], "900 K": [-0.43, -0.3, -0.12, 0.1]}, "conductivity_mass_in_electron_masses": {"300 K": [2.0, 2.0, 2.1, 2.2], "600 K": [2.2, 2.2, 2.2, 2.3], "900 K": [2.3, 2.3, 2.3, 2.4]}, "seebeck_mass_in_electron_masses": {"300 K": [2.3, 2.3, 2.3, 2.6], "600 K": [2.4, 2.4, 2.5, 2.6], "900 K": [2.6, 2.6, 2.6, 2.7]}, "highest_power_factor_over_relaxation_time_1e10_W_per_m_K2_s": {"300 K": 7.2, "600 K": 23, "900 K": 38}, "doping_at_that_power_factor_per_cm3": {"300 K": 3e+20, "600 K": 1e+21, "900 K": 1e+21}, "seebeck_coefficient_at_that_power_factor_microvolt_per_K": {"300 K": -126, "600 K": -135, "900 K": -180}, "gap_of_these_bands_eV": 0.94}, "structure": {"cell": {"a": 5.71, "b": 5.684, "c": 5.768, "beta": 112.29}, "sites": [["Fe", "4e", 0.2356, 0.0077, 0.2131], ["P", "4e", 0.3578, 0.1329, 0.6202], ["Se", "4e", 0.1619, 0.6273, 0.3163]], "relaxed_in": "r²SCAN", "starting_structure": "a calculated one from the Materials Project"}, "ground_state": {"method": "r²SCAN", "program": "dft", "energy_above_hull_meV_per_atom": 124, "magnetic_order": "none"}, "notes_on_the_results": {"notes": ["The bands are r²SCAN's, corrected by a fit to HSE06's own levels at 64 k-points. Near the edges the fit misses a point that is left out of it by about 23 meV, on average.", "The bands have a gap of 0.94 eV, against a gap of 0.29 eV in r²SCAN with spin–orbit coupling. HSE06 was made self-consistent on a thin k-mesh, which can widen a narrow gap by about 0.05 eV.", "Within 0.3 eV of their bottom, the conduction bands have minima at Γ (one valley). Near the valence band's top the fit misses one of HSE06's own levels by 72 meV.", "The undoped crystal's own electrons and holes change the coefficient by 10 μV/K or more up to 10¹⁹ per cm³ at 900 K, and the second set's often at heavier doping and lower temperature too. Those values hang on the gap, and on giving electrons and holes the same relaxation time.", "The undoped values hang on the gap, and the coefficient above all on the assumption that electrons and holes have the same relaxation time. At 600 K they hold only for a perfect crystal, since a real one's defects can outnumber so few carriers. At 300 K the gap is too wide for the sums to give them.", "The highest power factor is sought among the dopings of 10¹⁷ to 10²¹ per cm³ that give the coefficient the carriers' own sign, and leave the Fermi level within 0.5 eV of the gap. At 600 and 900 K it is still rising at one of those limits.", "The remaining notes are on the crystal's structure and ground state.", "Another structure of this formula, one from OQMD in space group P2_1/c too but with its atoms arranged differently, lies 121 meV per atom below the crystal.", "In the search of magnetic orders, one start lost its moments as it relaxed, and ended about 121 meV per atom below the ground state that is given, in another structure. So the crystal has a lower form.", "In r²SCAN, a gap as narrow as this crystal's is often half the real one, or less."]}, "run_times": {"this_property": ["r²SCAN+SOC single point with band energies, 6 runs (12 atoms, 5×5×5 k-mesh): from 16 s (bands at 10 k-points) to 38 s (bands at 101 k-points) on 16 vCPUs (AMD EPYC), summing to 2.8 min.", "Gaussian-process model of a hybrid's correction to the bands, 5 runs: 2 s each on 4 vCPUs (AMD EPYC), summing to 10 s.", "HSE06+SOC single point with band energies, 5 runs (12 atoms, 3×3×3 k-mesh, light settings): from 74 s (bands at 12 k-points) to 85 s (bands at 9 k-points) on 16 vCPUs (AMD EPYC), summing to 6.7 min.", "BoltzTraP2, band interpolation and Boltzmann transport (12 atoms, 10 bands, 316 irreducible k-points): 6 s on 4 vCPUs (AMD EPYC).", "BoltzTraP2, band interpolation and search for valleys (12 atoms, 10 bands, 316 irreducible k-points): 3 s on 4 vCPUs (AMD EPYC).", "Together these used 2.5 vCPU-hours."]}}